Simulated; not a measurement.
{"formula": "SrMg3Zn2", "space_group": "C2/m", "property": "Bader charges", "method": {"name": "r²SCAN, with Bader's analysis of the density", "program": "our DFT code", "known_error": "In our tests on over 100 crystals, our DFT code's and VASP's mean charges of an element differed by 0.01 e in the median, and by about 0.3 e at most, in perchlorates, where our DFT code's match a calculation with all the electrons."}, "notes": ["Sites are numbered by element in the order of the structure's list, and are given only where an element's atoms differ by 0.05 e or more.", "A Bader charge is not an oxidation state: in a salt it's usually smaller, and in an alloy it also counts how the atoms share the space.", "Our own script averages the atoms' charges, and gives any maximum of the density on a bond between two like atoms of a non-metal or metalloid to those atoms.", "Electrons between the atoms, as in an electride, count as an atom's unless the density has a maximum there."], "caution": "The crystal's structure or ground state is in some doubt; see the notes after the results.", "values": {"mean_charges_e": {"Sr": 1.34, "Mg": 1.14, "Zn": -2.38}, "charges_of_unlike_sites_e": {"Mg1": 1.1, "Mg2": 1.21, "Mg3": 1.1, "Zn1": -2.68, "Zn2": -2.07}, "mean_basin_volumes_Å3": {"Sr": 22.6, "Mg": 11.5, "Zn": 44.0}}, "structure": {"cell": {"a": 16.797, "b": 4.551, "c": 8.437, "beta": 116}, "sites": [["Sr", "4i", 0.1512, 0, 0.0695], ["Mg", "4i", 0.0385, 0, 0.3621], ["Mg", "4i", 0.3178, 0, 0.5552], ["Mg", "4i", 0.4054, 0, 0.3174], ["Zn", "4i", 0.1901, 0, 0.6813], ["Zn", "4i", 0.4836, 0, 0.8442]], "relaxed_in": "r²SCAN", "starting_structure": "a calculated one from the Alexandria database"}, "ground_state": {"method": "r²SCAN", "program": "our DFT code", "energy_above_hull_meV_per_atom": 19, "magnetic_order": "none"}, "notes_on_the_results": {"notes": ["The remaining notes are on the crystal's structure and ground state.", "Another structure of this formula, one from Alexandria in space group P6/mmm, lies 19 meV per atom below the crystal."]}, "run_times": {"this_property": ["Our DFT code, r²SCAN single point with Bader charges (12 atoms, 384 k-points): 26 s on 16 vCPUs (AMD EPYC)."]}}